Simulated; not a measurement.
{"fragment": "H", "formula": "H", "covered_by": "(Cp)*, 4 in the cell, or 2.2 a nm²", "abbreviations": {"Cp": "cyclopentadienyl, C5H5"}, "face": "Rh(211)", "about": "Part of a network of reactions for the thermal atomic layer deposition of Rh on itself. The slab was cut from the crystal at rev-vdW-DF2's lattice (a = 3.811 Å), and is 8.4 Å thick, with its lowest 50% of atoms held. It has (111) terraces three atoms wide, between (100) steps. In rev-vdW-DF2's tests of this slab with Cl, CO and an adatom, a finer k-mesh than the energies' moved an energy of adsorption by up to 0.02 eV (1.3%), a wider cell (where the site was the same) by 0.006 eV (0.4%), and more held layers by 0.03 eV (1.7%), where the percentages are of those energies' mean size. The clean slab has no moment in rev-vdW-DF2, but r²SCAN+rVV10 has a magnetic state that is 2 meV an atom lower, which isn't used.", "method": "Plane-wave PAW DFT in our DFT code. rev-vdW-DF2 made the structures and vibrations, from starts that learned potentials proposed, and r²SCAN+rVV10, optB88-vdW and RPBE are single points on those structures. optB88-vdW is close kin to rev-vdW-DF2, so their agreement shows little. RPBE has no dispersion, so it binds large fragments too weakly, to the slab and to each other. A star marks what is adsorbed. Energies are electronic, with no zero-point energy unless they say so. PET-MAD ran with D3 dispersion. The slab is Rh120, with its lowest 60 atoms held, in a cell of 1.78 nm² by 25 Å, with a dipole correction. Its k-mesh is 2×2 shifted for structures and 2×2 shifted for energies, which are extrapolated from a Gaussian smearing of 0.2 eV. Each energy had a search for lower electronic states. rev-vdW-DF2's also tested for a magnet, and the other methods have spin only where it found one. In a bond or a structure the slab's atoms are marked (s) and the layer's (l), and z is from the slab's highest atom under the layer alone. Atoms count as bonded within 1.22 times the sum of their covalent radii plus 0.1 Å, and hollows of different stacking aren't told apart. Wavenumbers are with the slab held still, so by the reduced mass the stretch of a bond to one of its atoms is too low, by up to about half where that atom is much the lighter. The layer is held still too, so the stretch of a heavy atom's bond to one of its light atoms can be several times too low. The layer's copies are spectators, and whatever the equation names is added to them. Every structure has that same count, which stay whole on the slab but are arranged anew, and its energy is taken against the layer alone, as its own search arranged it, which needn't be the lowest way. What is added can squeeze the spectators into the rest of a small cell, which can cost more than on a wide face at this coverage. Only a metal atom that is added, bare or in a complex, may bond to spectators, and not if one of its ligands is their like. Any other bond to one counts as another species, and so as another step. Whether such a layer would form, or last at a process's temperature, isn't tested here.", "the_layer_alone_in_rev-vdW-DF2": {"copies_by_their_bonds": {"C to 1 Rh (×5)": 4}}, "known_errors": ["Against 9 binding energies of H, O and small molecules on Ru, Rh and Ir, derived from measurements, the mean absolute error was 0.33 eV (29% of the mean size) in rev-vdW-DF2, 0.49 (43%) in r²SCAN+rVV10, 0.33 (29%) in optB88-vdW and 0.29 (25%) in RPBE. In rev-vdW-DF2, all of them were too strong. RPBE's error is mostly that of NH₃ and two alkanes, which it binds too weakly or not at all. In rev-vdW-DF2, 7 differences between them of over 0.2 eV (0.61 on average) were 25% off, and 100% had the right sign. So rev-vdW-DF2 missed our pass mark (0.2 eV and 25%, with differences under 50% off and 85% right in sign). Trends between faces are barely tested. No measured case had a halogen, a precursor or a large ligand, or was on Mo or a compound.", "That check is of clean faces. Among spectators only two values were checked, water's binding among O on Ru and CO's barrier to burning among O on Rh (with 0.44 of a layer, against the measured 0.5), and the mean absolute error was 0.18 eV (20% of the mean size) in rev-vdW-DF2, 0.33 (37%) in r²SCAN+rVV10, 0.18 (21%) in optB88-vdW and 0.27 (30%) in RPBE. These are too few for a pass.", "A lower arrangement may exist. A fragment that is no step's reactant has seldom had such a start.", "Of 161 random states and tops on covered faces, a search twice as long from another seed found one lower by over 0.1 eV for 29 (18%), by 1.12 eV at most, and only a higher one for 25. It found one for 1 of the 2 that had none.", "In 14 random cases with no spin in the narrower cells, VASP's r²SCAN+rVV10 gave the saddles' heights over their two ends within 0.008 eV of this program's on average (1.0% of their mean size), and 0.04 eV at worst."], "search": "The learned potential PET-MAD relaxed 66 starts, and then 32 changes to the lowest. Some were set aside, as it bonded to a spectator (4 starts); a spectator broke up (1 start). Another learned potential relaxed the lowest again. DFT relaxed 4 of the proposed structures.", "reaction": "0.5 H2(g) → H*", "its_energy_eV": {"covered": {"rev-vdW-DF2": -0.49, "r²SCAN+rVV10": -0.6, "optB88-vdW": -0.44, "RPBE": -0.31, "range": "0.29 eV, 63% of their mean size (0.16 eV without RPBE)", "signs": "agree"}, "clean": {"rev-vdW-DF2": -0.56, "r²SCAN+rVV10": -0.68, "optB88-vdW": -0.52, "RPBE": -0.43}}, "rise_from_the_clean_face_eV": {"rev-vdW-DF2": 0.07, "r²SCAN+rVV10": 0.08, "optB88-vdW": 0.09, "RPBE": 0.12, "range": "0.05 eV, of values near zero (0.02 eV without RPBE)", "signs": "agree"}, "in_rev-vdW-DF2": {"bonded": "H to 2 Rh", "bonded_on_the_clean_face": "H to 2 Rh", "bonds_to_the_slab_Å": {"H1–Rh(s)": [1.75, 1.75]}, "bader_charge_e": -0.14, "work_function_eV": {"the_layer_alone": 3.97, "with_it": 3.97}, "wavenumbers_cm-1": "461 1052 1278", "to_the_nearest_spectators_Å": ["H1–C(l) 2.70", "H1–C(l) 2.76", "H1–H(l) 3.20"], "structure_Å": "H1 0.00 0.00 0.66; Rh(s) -0.61 -1.53 0.05; Rh(s) -1.11 1.18 -0.01; C(l) -0.47 -2.21 2.14; C(l) -2.01 1.43 1.89; H(l) 2.94 -0.72 1.69"}, "notes": ["Some of the clean face's values are from a cell of another width."], "run_times": ["a search for a fragment's layers with the learned potential PET-MAD (220 atoms): 8,551 s on 16 vCPUs (AMD EPYC).", "anneals by molecular dynamics, and relaxations with a learned potential, and not DFT (160 atoms): 145 s on one shared H100.", "relaxations with a learned potential, and not DFT, 2 runs (160 to 161 atoms): 2 s each on one shared H100.", "rev-vdW-DF2 relaxation of a slab in our DFT code, 9 runs (160 to 161 atoms): 212 to 613 s each on 16 vCPUs (AMD EPYC, Intel Xeon).", "rev-vdW-DF2 single point on a slab in our DFT code, with a search for lower electronic states, 4 runs (160 to 161 atoms): 90 to 1,402 s each on 16 vCPUs (AMD EPYC, Intel Xeon).", "a search for a fragment's poses with the learned potential PET-MAD (121 atoms): 96 s on 16 vCPUs (AMD EPYC).", "a search for a fragment's poses among spectators with the learned potential PET-MAD (161 atoms): 640 s on 16 vCPUs (Intel Xeon).", "r²SCAN+rVV10 single point on a slab in our DFT code, with a search for lower electronic states, 2 runs (160 to 161 atoms): 418 to 486 s each on 16 vCPUs (AMD EPYC, Intel Xeon).", "optB88-vdW single point on a slab in our DFT code, with a search for lower electronic states, 2 runs (160 to 161 atoms): 116 to 124 s each on 16 vCPUs (AMD EPYC, Intel Xeon).", "RPBE single point on a slab in our DFT code, with a search for lower electronic states, 2 runs (160 to 161 atoms): 86 to 113 s each on 16 vCPUs (AMD EPYC, Intel Xeon).", "rev-vdW-DF2 force constants of an adsorbate by finite differences in our DFT code (161 atoms): 375 s on 16 vCPUs (Intel Xeon)."]}